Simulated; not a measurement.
{"formula": "RbSnVBr6", "space_group": "P312", "property": "magnetic ground state among collinear orders", "method": {"name": "r²SCAN+U+rVV10 (U = 1 eV on V)", "program": "dft", "known_error": "On oxides and halides with a U in our tests, it told rightly whether a magnet has a net moment or is an antiferromagnet in 158 of 184, missed measured ordered moments by 0.3 μB on average, and gave an order to 10 of 11 that really have none. Its competing phases and elements may have used any of our builds. Put on one zero, their energies agreed within 0.13 meV per atom in nine of ten, but about one magnetic run in fifty ended in another state."}, "notes": ["The moments are spins alone, and a site's is that within a sphere whose radius is about 0.4 of its atom's shortest bond.", "The values with spin–orbit coupling rest on a further run, with no atom moved and the spins started along c. All the others leave it out.", "In our tests on five chlorides and bromides, the gap in r²SCAN with a U was up to 1.5 eV too narrow."], "caution": "Some of these results are doubtful; see the notes after them.", "values": {"magnetic_order": "antiferromagnetic", "kind_of_order_is_decided_in_this_method": false, "net_moment_μB_per_formula_unit": 0.0, "site_moments_μB": {"Sn": [0.17, -0.17], "V": [2.4, -2.4], "Br": [0.07, -0.07]}, "with_spin_orbit": {"sizes_of_spin_moments_μB": {"Sn": 0.17, "V": 2.4}}, "without_it_on_the_same_k_points": {"sizes_of_spin_moments_μB": {"Sn": 0.17, "V": 2.4}}, "list_of_orders": [{"order": "the ground state's order (spins opposed in none of the V–V pairs at 7.03 Å and all at 7.39 Å)", "energy_meV_per_magnetic_atom": -0.9}, {"order": "spins opposed in none of the V–V pairs at 7.03 Å and half at 7.39 Å", "energy_meV_per_magnetic_atom": -0.4}, {"order": "parallel spins", "energy_meV_per_magnetic_atom": 0}, {"order": "spins opposed in 1/3 of the V–V pairs at 7.03 Å and all at 7.39 Å", "energy_meV_per_magnetic_atom": 49}]}, "structure": {"cell": {"a": 7.026, "c": 7.392}, "sites": [["Rb", "1a", 0, 0, 0], ["Sn", "1d", "1/3", "2/3", 0.5], ["V", "1f", "2/3", "1/3", 0.5], ["Br", "6l", 0.376, 0.0221, 0.7065]], "relaxed_in": "r²SCAN+U+rVV10 (U = 1 eV on V)", "starting_structure": "a calculated one from the Alexandria database"}, "ground_state": {"method": "r²SCAN+U+rVV10", "program": "dft", "energy_above_hull_meV_per_atom": 73}, "notes_on_the_results": {"notes": ["By their coarse meshes of k-points, the list's energies can be several meV off.", "The magnetic order is undecided, since the lowest states are too close to rank with confidence. One of them has a net moment of 2.0 μB per formula unit, and the values are for another. Spins are parallel out to 7.03 Å, and opposed in all of the V–V pairs at 7.39 Å and in all at 10.20 Å. The spins form alternating (001) layers, 7.4 Å apart. With its spins parallel, the net moment is 2.00 μB per formula unit, which counts the spin outside the spheres too.", "This is the lowest state found from seven collinear starts. The list's distances and energies, per V, are from rougher runs with fewer k-points, on the structure relaxed from parallel spins. With the full k-points, and relaxed only where that promised a gain, this state lies 0.9 meV per V below parallel spins. Relaxing this order promised next to no gain, so its structure is the one to which the parallel start relaxed. The gap depends on the order: in r²SCAN+U+rVV10 and on the same k-points, another state, with a net moment of 2.0 μB per formula unit, has a gap that is 0.11 eV narrower. The list leaves out further states, from +91 up.", "A run that starts from free atoms' orbitals, with high parallel spins, ends instead in another insulating state. That lies 3 meV per atom above the lowest state that a search of the orbitals finds, with both on a starting guess that a learned potential had relaxed and DFT hadn't."]}}